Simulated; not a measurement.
{"formula": "C17H16N2O3", "space_group": "P-1", "property": "relaxed structure and formation energy", "method": {"name": "r²SCAN+rVV10", "program": "dft", "known_error": "On molecular and organic crystals with hydrogen in our tests, none with a Hubbard U, it put 14 formation energies 0.1 eV per atom below their measured enthalpies, and made volumes 5% too small, on average. Its competing phases and elements may have used any of our builds. Put on one zero, their energies agreed within 0.13 meV per atom in nine of ten, but about one magnetic run in fifty ended in another state."}, "notes": ["The hull is built from a list of measured and predicted phases of these elements, in the same method. Most of those were relaxed by a learned potential and then loosely by DFT, which in a few left the potential's cell as it was.", "The formation energy leaves out zero-point energy, which matters with so much hydrogen, and in our tests those of compounds rich in N–H bonds lay 0.06 to 0.19 eV per atom below their measured enthalpies.", "The cohesive energy is relative to free atoms, and not to free molecules.", "An organic compound can lie far above the hull and still keep, since its bonds change only over high barriers.", "The groups are judged by their atoms' distances, and leave out bonds to metals.", "A label such as C1 counts that element's sites, in the structure's order.", "The formation energy is relative to graphite, H₂ molecules, O₂ molecules and N₂ molecules.", "Our list of phases has no other structure of this formula, so none was compared."], "caution": "Some of these results are doubtful; see the notes after them.", "values": {"formation_energy_eV_per_atom": -0.095, "energy_above_hull_meV_per_atom": 272, "cohesive_energy_eV_per_atom": 5.0, "band_gap_eV": 1.17, "gap_is_direct": true, "least_direct_gap_eV": 1.17, "density_g_per_cm3": 1.47, "volume_Å3_per_atom": 8.81, "magnetic_order": "none", "covalent_groups_of_non_metals_per_formula_unit": {"C17H16N2O3": 1}, "dimensions_of_bonding": 0, "is_polar": false, "nearest_neighbours_Å": {"H–N": 1.01, "C–H": 1.08, "O–N": 1.23, "C–C": 1.38, "C–N": 1.38, "C–O": 1.43}, "neighbours": {"C1, C4, C9, C10, C11, C13, C15 and C16": "1 H at 1.08 to 1.09 Å and 2 C at 1.38 to 1.41 Å (C–C–C 119 to 121°)", "C2 and C17": "1 N at 1.38 to 1.45 Å and 2 C at 1.39 to 1.41 Å", "C3": "1 H at 1.10 Å, 1 N at 1.45 Å and 2 C at 1.50 and 1.54 Å", "C5": "1 H at 1.09 Å and 3 C (1 at 1.53 and 2 at 1.54 Å)", "C6 and C7": "3 C at 1.39 to 1.50 Å", "C8": "2 H at 1.09 Å (107° apart) and 2 C at 1.54 Å (C–C–C 104°)", "C12": "1 H at 1.10 Å, 1 O at 1.44 Å and 2 C at 1.49 and 1.53 Å", "C14": "2 H at 1.09 and 1.10 Å (108° apart), 1 O at 1.43 Å and 1 C at 1.54 Å (O–C–C 106°)", "H1, H2, H3, H4, H5, H6, H8, H9, H10, H11, H12, H13, H14, H15 and H16": "1 C at 1.08 to 1.10 Å", "H7": "1 N at 1.01 Å, facing 1 O at 2.03 Å (N–H···O 165°)", "O1": "2 C at 1.43 and 1.44 Å (104° apart)", "O2 and O3": "1 N at 1.23 Å", "N1": "1 H at 1.01 Å and 2 C at 1.38 and 1.45 Å (C–N–C 119°)", "N2": "2 O at 1.23 Å (124° apart) and 1 C at 1.45 Å"}, "lowest_mixture_of_other_formulas": [{"formula": "C", "share_of_atoms": 0.421}, {"formula": "NH3·H2O", "space_group": "Pbca", "share_of_atoms": 0.368, "formation_energy_eV_per_atom": -0.675}, {"formula": "CH4", "space_group": "I-43m", "share_of_atoms": 0.132, "formation_energy_eV_per_atom": -0.258, "structure_is_from": "the Materials Project"}, {"formula": "H2O", "space_group": "R-3", "share_of_atoms": 0.079, "formation_energy_eV_per_atom": -1.067, "structure_is_from": "the Materials Project"}], "energy_above_that_mixture_meV_per_atom": 272}, "structure": {"cell": {"a": 8.887, "b": 9.08, "c": 9.35, "alpha": 102.93, "beta": 101.54, "gamma": 108}, "sites": [["C", "2i", 0.0292, 0.3478, 0.321], ["C", "2i", 0.0244, 0.8226, 0.7343], ["C", "2i", 0.0458, 0.9367, 0.1946], ["C", "2i", 0.0834, 0.576, 0.6945], ["C", "2i", 0.129, 0.1707, 0.8121], ["C", "2i", 0.171, 0.87, 0.2571], ["C", "2i", 0.1934, 0.914, 0.8084], ["C", "2i", 0.1932, 0.3359, 0.9374], ["C", "2i", 0.2251, 0.8932, 0.4145], ["C", "2i", 0.2318, 0.7808, 0.1574], ["C", "2i", 0.2517, 0.6666, 0.7638], ["C", "2i", 0.2532, 0.0949, 0.8659], ["C", "2i", 0.3047, 0.8347, 0.8205], ["C", "2i", 0.3203, 0.3203, 0.0657], ["C", "2i", 0.3395, 0.8308, 0.4717], ["C", "2i", 0.3468, 0.7182, 0.2128], ["C", "2i", 0.3998, 0.745, 0.3699], ["H", "2i", 0.0397, 0.4446, 0.6485], ["H", "2i", 0.0471, 0.9346, 0.0767], ["H", "2i", 0.0936, 0.3603, 0.9778], ["H", "2i", 0.1591, 0.4181, 0.3807], ["H", "2i", 0.129, 0.1834, 0.6985], ["H", "2i", 0.1778, 0.9618, 0.4926], ["H", "2i", 0.2066, 0.1745, 0.32], ["H", "2i", 0.1911, 0.763, 0.0355], ["H", "2i", 0.3073, 0.3602, 0.1799], ["H", "2i", 0.2501, 0.435, 0.8947], ["H", "2i", 0.3403, 0.6073, 0.7677], ["H", "2i", 0.3654, 0.1474, 0.8328], ["H", "2i", 0.3837, 0.8489, 0.593], ["H", "2i", 0.3956, 0.6504, 0.1364], ["H", "2i", 0.4358, 0.9063, 0.8731], ["H", "2i", 0.4469, 0.3896, 0.0679], ["O", "2i", 0.2944, 0.1516, 0.0304], ["O", "2i", 0.3978, 0.3599, 0.6538], ["O", "2i", 0.4475, 0.3107, 0.4338], ["N", "2i", 0.086, 0.1011, 0.2906], ["N", "2i", 0.4739, 0.3132, 0.569]], "relaxed_in": "r²SCAN+rVV10", "before_relaxation": {"source": "a measured one from the Crystallography Open Database", "space_group": "P-1", "cell": {"a": 9.109, "b": 9.263, "c": 9.755, "alpha": 103.41, "beta": 102.79, "gamma": 107.08}, "sites": [["C", "2i", 0.0254, 0.3465, 0.3261], ["C", "2i", 0.0283, 0.8194, 0.726], ["C", "2i", 0.0383, 0.9424, 0.2068], ["C", "2i", 0.0801, 0.5759, 0.6976], ["C", "2i", 0.134, 0.1611, 0.8089], ["C", "2i", 0.1614, 0.8742, 0.2655], ["C", "2i", 0.192, 0.9059, 0.8048], ["C", "2i", 0.199, 0.3204, 0.9338], ["C", "2i", 0.2079, 0.8847, 0.4141], ["C", "2i", 0.2295, 0.7985, 0.1713], ["C", "2i", 0.2428, 0.6609, 0.7726], ["C", "2i", 0.2526, 0.0834, 0.8606], ["C", "2i", 0.297, 0.8241, 0.8252], ["C", "2i", 0.3002, 0.2959, 0.0618], ["C", "2i", 0.322, 0.8239, 0.4684], ["C", "2i", 0.3427, 0.7366, 0.2234], ["C", "2i", 0.388, 0.7516, 0.3718], ["H", "2i", 0.0422, 0.4651, 0.663], ["H", "2i", 0.0428, 0.9495, 0.1091], ["H", "2i", 0.1109, 0.3477, 0.9582], ["H", "2i", 0.1341, 0.4051, 0.3775], ["H", "2i", 0.1399, 0.1787, 0.7146], ["H", "2i", 0.1617, 0.9333, 0.478], ["H", "2i", 0.175, 0.156, 0.331], ["H", "2i", 0.1982, 0.7895, 0.0713], ["H", "2i", 0.2603, 0.3165, 0.1458], ["H", "2i", 0.2632, 0.405, 0.905], ["H", "2i", 0.3144, 0.608, 0.7871], ["H", "2i", 0.35, 0.1255, 0.8332], ["H", "2i", 0.3534, 0.8318, 0.5681], ["H", "2i", 0.3875, 0.6857, 0.1596], ["H", "2i", 0.4062, 0.8813, 0.8756], ["H", "2i", 0.411, 0.369, 0.0903], ["O", "2i", 0.2938, 0.1371, 0.0205], ["O", "2i", 0.4157, 0.3557, 0.6527], ["O", "2i", 0.4522, 0.2998, 0.4392], ["N", "2i", 0.0765, 0.1015, 0.3054], ["N", "2i", 0.4854, 0.3066, 0.5694]]}}, "measured": ["Measured at an unlisted temperature: a = 9.109 Å, b = 9.263 Å, c = 9.755 Å, α = 103.41°, β = 102.79° and γ = 107.08° (Acta Crystallographica E, 2005; COD 2205793). The relaxed volume is 8.0% smaller. In the measured cell, the relaxed fractional coordinates put every atom but H within 0.24 Å of its measured place, and every H within 0.48 Å. A measured place of H is often rough, above all where it was found with X-rays, which hardly see H and put it too near the atom that it is bonded to."], "notes_on_the_results": {"notes": ["DFT reaches this structure both by itself and after a learned potential has taken the relaxation's first steps. No distortion of lower symmetry was looked for, except any that an order of spins or orbitals brings, so the crystal may be unstable against one.", "Its volume ends 8% smaller than in the measured structure from which it began. The calculation leaves out thermal and zero-point expansion.", "The strongest bonds, judged by their lengths, form separate C₁₇H₁₆O₃N₂ groups, and the shortest contact between those is H–O at 2.03 Å. Between atoms other than H it is O–N at 3.02 Å.", "No moments survive from a start with parallel spins.", "The band gap is direct, at the zone-boundary point k = (0.5, −0.5, 0). The conduction bands are as low at the zone-boundary point k = (0.5, −0.5, 0.5), to within 0.01 eV. Here k is in the reciprocal axes of the conventional cell.", "In our tests on crystals of molecules, so narrow a gap in r²SCAN+rVV10 was typically 25 to 40% narrower than HSE06's, which may itself be too narrow."]}, "run_times": {"relaxation_and_ground_state": ["The learned potential PET-MAD, first guess at the structure, which DFT may not use (76 atoms): 73 s on 4 vCPUs (AMD EPYC).", "r²SCAN+rVV10 single point, 2 runs (76 atoms, 18 k-points, spin-polarised): 15 to 19 s each on 16 vCPUs (AMD EPYC).", "r²SCAN+rVV10 relaxation, 4 runs (76 atoms): from 8 s (18 k-points, 2 steps) to 39 s (18 k-points, 19 steps) on 16 vCPUs (AMD EPYC), summing to 1.7 min.", "r²SCAN+rVV10 single point with band energies, 2 runs (76 atoms, 18 k-points): 13 s (bands at 30 k-points) and 29 s (bands at 76 k-points) on 16 vCPUs (AMD EPYC).", "Together these used 53 vCPU-minutes."]}}